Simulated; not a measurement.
{"property": "adsorption energy beyond DFT", "adsorbate": "HF", "adsorbate_name": "hydrogen fluoride", "adsorbate_formula": "HF", "surface": "TiN(111), with a full layer of O in the places of the next N, and H on one O in three", "series": ["Adsorption of the hydrides of C, N, O and F on TiN(111), with a full layer of O in the places of the next N, and H on one O in three, changing the element", "Adsorption of the hydrogen halides on TiN(111), with a full layer of O in the places of the next N, and H on one O in three, changing the halogen", "Adsorption of fluorinating gases on TiN(111), with a full layer of O in the places of the next N, and H on one O in three, changing the gas", "Adsorption of HF on the metals, nitrides and oxides that meet in selective deposition, changing the surface", "Adsorption of HF on TiN(111), changing how the surface is ended"], "definition": "The energy of the slab with one adsorbate, less those of the relaxed clean slab and the free adsorbate, so that a negative one means binding. It has no zero-point, thermal or spin–orbit term.", "slab": "The slab was cut from the bulk crystal, with 7 atomic layers, of which 4 are Ti. The lowest 3 are held at the bulk's places. A held layer of O covers its back. Its cell has 48 Ti, 36 N, 24 O and 4 H, and one adsorbate on one side, which is 1.08 per nm².", "structures": "A value beyond DFT is from single points on r²SCAN+rVV10's lattice and structures, and not at its own minimum. The structure with the adsorbate is the lowest found in which it stays whole, from poses that learned potentials proposed. No atom of it is within bonding distance of the surface. It donates 1 hydrogen bond and accepts 1 hydrogen bond.", "methods": {"RPA": "Exact exchange and the RPA's correlation on PBEsol's orbitals, with PAW, cutoffs of 570 eV for the orbitals and 200 eV for the response, and the DFT code's own corrections for that cutoff and for the mesh. It takes the whole slab, without spin, in a cell 24 Å high, with a shifted 2×2 mesh, and the free adsorbate in a box. The slab has Fermi–Dirac smearing of 0.1 eV.", "the functionals": "Plane-wave PAW DFT, with a dipole correction and Gaussian smearing of 0.2 eV, extrapolated to none. r²SCAN+rVV10 relaxed the slabs at a cutoff of 570 eV with a shifted 2×2 mesh, and their energies are single points with a shifted 3×3 mesh. rev-vdW-DF2 and vdW-DF2 each relaxed the lowest structure and its references again, with no search of its own (so a looser form may be lower in it) and with the slab scaled to its own lattice, at 510 eV (570 for vdW-DF2). The free adsorbate is in a box, at Γ with 0.01 eV of smearing. The DFT code's cutoffs are the middle of a smooth edge, and its single points have its search for lower electronic states. The slab's runs have no spin."}, "known_errors": {"beyond DFT": "This sort of face and adsorbate is unchecked against measurements. In tests of convergence alone, a finer mesh or a higher response cutoff moved the RPA by 0.01 eV (1%) on average.", "the functionals": "This sort of face wasn't checked against measurements. On others r²SCAN+rVV10 mostly bound small adsorbates too strongly, with mean errors of 23% for atoms, radicals and CO on bare metals, 31% for other molecules there and 41% on bare conducting compounds. Against the RPA on its own structures, on Cu, Ru, Mo and TiN, r²SCAN+rVV10 bound molecules more strongly by 0.42 eV on average (44%, in 38 cases), and atoms and radicals by 0.45 eV (12%, in 17). rev-vdW-DF2 did so by 21% and 13%. In 70 random cases, two searches that were at least as thorough as this one differed by over 0.05 eV in five (by up to 1.2 eV, or about 50%), and in a sixth only one of them found a minimum with the molecule whole. So a lower structure is missed in a few per cent or more. In 25 cases, 1.3 to 2 times the area moved the energy by 0.02 eV on average (1%), and 0.19 at most. On ten metallic faces two more held layers moved CO's and O's energies by 0.06 eV on average (2%), and by 0.13 at most."}, "notes": ["The full, ordered layer is an idealised ending."], "adsorption_energy_eV": {"RPA": -0.5, "r²SCAN+rVV10": -0.68, "rev-vdW-DF2": -0.62, "vdW-DF2": -0.56}, "agreement": "All the methods agree on the sign.", "structure": {"about": "In Å, from the slab's nearest atom, with z along the outward normal.", "cell_ang": [[10.347, 0.0, 0.0], [-5.174, 8.961, 0.0], [0.0, 0.0, 27.0]], "adsorbate": ["F -0.04 1.25 2.16", "H -0.03 0.65 1.39"], "nearest_atoms_of_the_slab": ["O 0.00 0.00 0.00", "H -0.01 2.74 1.02", "O 0.00 2.96 0.07", "Ti 0.91 1.44 -1.09", "Ti -1.69 0.06 -1.07", "O -2.58 1.48 -0.04", "O 2.59 1.48 -0.05", "H -2.59 -1.50 1.04", "Ti 0.79 -1.50 -1.06", "H 2.59 -1.51 1.04", "O -2.59 -1.50 0.08", "O 2.59 -1.50 0.08", "Ti -1.79 2.98 -1.04", "N -0.86 1.49 -2.25"]}, "run_times": ["the RPA on PBEsol's orbitals, in the DFT code, 2 runs (112 to 114 atoms): 159 to 162 s each on one H200.", "the RPA on PBEsol's orbitals, in the DFT code (2 atoms): 12 s on one H100."]}